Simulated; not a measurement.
{"formula": "Hf9W4As", "space_group": "P6_3/mmc", "property": "electric field gradients and quadrupole couplings", "method": {"name": "r²SCAN", "program": "dft", "known_error": "In our tests on 74 crystals, 83 quadrupole couplings of various elements lay typically 10% from the measured ones, and within 25% four times in five, though small ones can be far off."}, "notes": ["The gradients are for atoms at rest. Vzz is the tensor's principal value of largest size. A coupling is the size of eQVzz/h, for the isotope's tabulated quadrupole moment Q (Stone, IAEA, INDC(NDS)-0833, 2021). A site's number counts its element's sites in the structure's order.", "Spin–orbit coupling is left out, which can move the gradients at and beside Hf and W. In our tests it moved some heavy elements' by next to nothing, and Bi's in Bi₂Se₃ by over half.", "We haven't compared a gradient at W1 and W2 with measurement, so the known error doesn't cover it."], "caution": "Some of these results are doubtful; see the notes after them.", "structure": {"cell": {"a": 8.685, "c": 8.671}, "sites": [["Hf", "6h", 0.5408, 0.0816, 0.25], ["Hf", "12k", 0.1948, 0.3896, 0.0468], ["W", "2a", 0, 0, 0], ["W", "6h", 0.8905, 0.781, 0.25], ["As", "2c", "1/3", "2/3", 0.25]], "relaxed_in": "r²SCAN", "starting_structure": "a calculated one from the Materials Project"}, "values": {"sites": {"Hf1": {"Vzz_1e21_V_per_m2": -39.2, "asymmetry": 0.15, "isotope": "177Hf", "quadrupole_coupling_size_MHz": 3193, "highest_NQR_line_MHz": 683}, "Hf2": {"Vzz_1e21_V_per_m2": -10.8, "asymmetry": 0.83, "isotope": "177Hf", "quadrupole_coupling_size_MHz": 884, "highest_NQR_line_MHz": 175}, "W1": {"Vzz_1e21_V_per_m2": 8.73, "asymmetry": 0.0}, "W2": {"Vzz_1e21_V_per_m2": -10.4, "asymmetry": 0.16}, "As": {"Vzz_1e21_V_per_m2": -6.98, "asymmetry": 0.0, "Vzz_axis": "along c", "isotope": "75As", "quadrupole_coupling_size_MHz": 52.5, "highest_NQR_line_MHz": 26.2}}}, "ground_state": {"method": "r²SCAN", "program": "dft", "energy_above_hull_meV_per_atom": 0, "magnetic_order": "none"}, "notes_on_the_results": {"notes": ["By Löwdin's projections, As's p orbital along the axis of Vzz holds 1.36 electrons, and the two across it 1.30 each on average. These counts move charge from anions to cations, so they compare only between sites with like neighbours, and to about 0.03 electron. In our tests an imbalance of under 0.2 electron followed the gradient poorly.", "At Hf1, Hf2, W1 and W2, a coarser mesh of k-points may change the gradient by up to a quarter, or by 0.04 × 10²¹ V/m² where it is small.", "Where the asymmetry is near 1, Vzz's sign and axis say little."]}, "run_times": {"this_property": ["r²SCAN single point with electric field gradients, 2 runs (28 atoms): 39 s (6×6×6 k-mesh) and 44 s (5×5×5 k-mesh) on 16 vCPUs.", "r²SCAN single point (28 atoms, 6×6×6 k-mesh): 43 s on 16 vCPUs (AMD EPYC).", "Together these used 34 vCPU-minutes."]}}